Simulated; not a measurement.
{"formula": "CsNa2PuI6", "space_group": "R3", "property": "magnetic ground state among collinear orders", "method": {"name": "r²SCAN+rVV10", "program": "dft", "known_error": "On compounds of Ce, Yb and the actinides in our tests, it told rightly whether a magnet has a net moment or is an antiferromagnet in 29 of 41, and gave moments to 30 of 43 that have no magnetic order."}, "notes": ["The moments are spins alone, and a site's is that within a sphere whose radius is about 0.4 of its atom's shortest bond.", "The values with spin–orbit coupling rest on a further run, with no atom moved and the spins started along c. All the others leave it out. A small change in an actinide's spin doesn't show that the coupling matters little.", "A partly filled 5f shell has several states in r²SCAN, and a calculation can end in one that is up to 0.1 eV per atom above the lowest, with another gap and another ranking of the magnetic orders.", "The moments on plutonium are the spins alone, without the orbital moment, which opposes the spin and is usually as large or larger. The real moments on plutonium, and their order, may be quite different, or they may vanish. With five 5f electrons plutonium's real moment is about 1 μB at most, and with six it is zero, so a larger spin here doesn't mean a larger real moment.", "r²SCAN puts the filled 5f levels of plutonium too high and the empty ones too low, so the real gap may be much wider than r²SCAN's, as it was by 1.5 to 2 eV in our tests of three dioxides.", "With spin–orbit coupling a gap in r²SCAN+rVV10 is usually too narrow, so it needn't be nearer the real one than the gap without."], "caution": "Some of these results are doubtful; see the notes after them.", "structure": {"cell": {"a": 8.154, "c": 22.4}, "sites": [["Cs", "3a", 0, 0, 0], ["Na", "3a", 0, 0, 0.2043], ["Na", "3a", 0, 0, 0.7257], ["Pu", "3a", 0, 0, 0.537], ["I", "9b", -0.0001, 0.3262, 0.4633], ["I", "9b", 0.1077, 0.769, 0.2934]], "relaxed_in": "r²SCAN+rVV10", "starting_structure": "a calculated one from the Alexandria database"}, "values": {"magnetic_order": "ferromagnetic", "kind_of_order_is_decided_in_this_method": false, "net_moment_μB_per_formula_unit": 5.0, "magnetisation_T": 0.14, "site_moments_μB": {"Pu": 4.93}, "with_spin_orbit": {"sizes_of_spin_moments_μB": {"Pu": 4.76}, "net_spin_moment_μB_per_formula_unit": 4.87}, "without_it_on_the_same_k_points": {"sizes_of_spin_moments_μB": {"Pu": 4.93}, "net_spin_moment_μB_per_formula_unit": 5.0}, "list_of_orders_from_another_structure_or_filling": [{"order": "spins opposed in 2/3 of the Pu–Pu pairs at 8.11 Å and 2/3 at 8.88 Å", "energy_meV_per_magnetic_atom": -19.4}, {"order": "spins opposed in 2/3 of the Pu–Pu pairs at 8.11 Å and 1/3 at 8.88 Å", "energy_meV_per_magnetic_atom": -18.5}, {"order": "parallel spins", "energy_meV_per_magnetic_atom": 0}, {"order": "spins opposed in none of the Pu–Pu pairs at 8.11 Å and all at 8.88 Å", "energy_meV_per_magnetic_atom": 0.2}]}, "ground_state": {"method": "r²SCAN+rVV10", "program": "dft", "energy_above_hull_meV_per_atom": 45}, "notes_on_the_results": {"notes": ["By their coarse meshes of k-points, the list's energies can be several meV off.", "The runs in the list of orders had another structure, spin state or filling of the orbitals than the ground state, so their energies don't measure the coupling of its spins.", "The magnetic order is undecided, since the lowest states are too close to rank with confidence. One of them has opposed spins and no net moment, and the values are for another.", "This is the lowest state found from four collinear starts. The list's distances and energies, per Pu, are from rougher runs with fewer k-points, on the structure to which parallel spins first relaxed. With the two compared states relaxed and with the full k-points, the best other state lies 0.1 meV per Pu higher.", "Parallel spins gain 26 meV per Pu by a distortion that changes the crystal's symmetry, to which an opposed order led, and the comparison allows for that. Much of that gain may come from another filling of the f orbitals, and not from the atoms' moves.", "A distortion to a lower symmetry strains the crystal by up to 0.3% and shifts atoms by up to 0.03 Å, which is averaged out in the structure that is given."]}}